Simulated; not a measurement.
{"property": "nucleation of a metal on a surface: a small cluster, flat against heaped", "metal": "Cu", "atoms": 5, "substrate": "bare monoclinic WO₃(001)", "series": ["Cu clusters on bare monoclinic WO₃(001), by the number of atoms", "Clusters of 5 atoms on bare monoclinic WO₃(001), by the metal", "Clusters of 5 Cu atoms, by the substrate"], "slab": "The slab was cut from the bulk crystal, with 4 layers of octahedra, of which the lowest 2 are held. Half of the outer W keep their upright O. Its back is bare and relaxed. Its cell has 128 atoms. The crystal's relaxed lattice is up to 2.5% from the measured one (Acta Cryst. B 25, 1420), and the slab's W planes lie 3 to 4% further apart than in that relaxed crystal. A metal can give electrons to this oxide's low empty band. Its energies would then depend more on the cell, the k-mesh and any self-trapping, which weren't tested here.", "method": "Plane-wave PAW DFT, with a dipole correction, a 2×2 k-mesh and 0.03 eV of Gaussian smearing, from which the energies are extrapolated to none. r²SCAN+rVV10 (cutoff 570 eV) chose the structures. PBEsol (510 eV) and rev-vdW-DF2 (510 eV) relaxed those again wherever they give a value, with no wider search. All are on r²SCAN+rVV10's lattice. In the DFT code each final energy had a search for lower electronic states with collinear spins, which doesn't try every magnetic order. There is no spin–orbit, zero-point or thermal term, and no vibrations were calculated. The free atom is in each method's lowest state, which needn't be the real atom's.", "search": "The learned potentials PET-MAD-S v1.6.0 and PET-OMat-S v1.0.0 (with D3) and a third one relaxed 550 random, grown and altered starts, some of them as deep as the lone adatom, and any that split or came within 4.3 Å of its periodic image was dropped. r²SCAN+rVV10 at 450 eV on a 1×1 k-mesh shifted off Γ began to relax 32 of their low structures, and went on with 12, of which 3 had the full settings. A potential also chose some of the relaxations' steps, but every structure here ends on DFT's own forces (at most 0.06 eV/Å, or 0.08 in the other relaxed methods).", "definitions": "A cluster is heaped if an atom sits on top of others, or stands over 1.2 Å above one and clearly further from the slab, so an upright one counts. Any other is called flat, and can be tilted, puckered or even three-dimensional. Either may be a saddle. One under which a bond of the slab has parted counts apart, as reacted. Reactions, alloying and defects weren't searched for. But for their difference, the energies are of the lower of flat and heaped, and a positive binding is a gain.", "known_errors": "This method missed our own marks against measurements. In r²SCAN+rVV10, dimers' binding on metals had a median error of 47% (0.09 eV; always guessing the measured median gives 34%), too strong in 6 of 14, with the right sign in 10 of 11 changes over 0.1 eV. Lone atoms' binding, nearly all on metals, had a median error of 26% (0.53 eV; always guessing the measured median gives 15%), too strong in 21 of 26, with the right sign in 48 of 62 changes over 0.1 eV. Whether the flat cluster of six is the lower gave the observed wetting in 50 of 59 pairs, and wrongly said 'wets' in 9 and 'does not wet' in 0, while guessing that metals alone are wetted gets 50. No nitride, silica or passivated face was among these. A search of twice the effort from another seed, on 25 random pairs of this sort, ended over 0.1 eV lower for 8 of 129 structures and as much higher for 1 (by at most 1.2 eV, or 11% of that one's binding against free atoms). It found 6 forms that the first hadn't, and missed 3. With a denser mesh (and a metal one layer thicker) or a wider sheet, the binding per atom of 12 clusters of four against free atoms moved by at most 0.09 eV (2%). Heaped less flat moved by at most 0.11 eV (10% of its mean size), but for one case whose new search missed the lowest heap, by 2.0 eV.", "doubts": ["Some of these results are doubtful; see the notes after them."], "note": "Its flat form's atoms differ in height by 1.4 Å, so that form isn't a level layer.", "energies_eV": {"heaped less flat, for the whole cluster (positive if flat is lower)": {"r²SCAN+rVV10": -0.26, "PBEsol": -0.25, "rev-vdW-DF2": -0.38}, "binding per atom, against lone adatoms": {"r²SCAN+rVV10": -0.4, "PBEsol": -0.47, "rev-vdW-DF2": -0.45}, "binding of the last atom, against a lone adatom": {"r²SCAN+rVV10": -0.63, "PBEsol": -0.71, "rev-vdW-DF2": -0.7}, "energy per atom over the bulk metal": {"r²SCAN+rVV10": 1.04, "PBEsol": 1.01, "rev-vdW-DF2": 0.91}, "binding per atom, against free atoms": {"r²SCAN+rVV10": 3.1, "PBEsol": 3.07, "rev-vdW-DF2": 2.69}, "binding against two clusters, of 3 and 2 atoms": {"r²SCAN+rVV10": -0.15, "PBEsol": -0.18, "rev-vdW-DF2": -0.19}}, "agreement_on_the_sign": {"heaped less flat, for the whole cluster (positive if flat is lower)": "all 3 methods agree", "binding per atom, against lone adatoms": "all 3 methods agree"}, "structures_in_r²SCAN+rVV10": {"surface_cell_ang": [[10.42, 0.0], [-0.04, 10.42]], "flat": {"shape": "three-dimensional", "raised_atoms": 0, "distances_between_neighbours_ang": [2.3, 2.32, 2.32, 2.32, 2.48, 2.5, 2.52], "each_atom's_nearest_in_the_slab_ang": ["O 1.85", "O 1.84", "O 2.04, O 2.11", "O 1.89, O 1.90", "O 1.95"], "heights_over_the_clean_slab's_highest_atom_but_H_ang": [0.84, 0.71, 0.15, -0.54, 0.33], "largest_move_of_a_slab_atom_but_H_ang": 0.54, "bader_charge_e": 2.2, "atoms'_Hirshfeld_moments_muB": [0.0, 0.0, 0.0, 0.0, 0.0], "moment_of_the_cell_muB": 0.1, "work_function_eV": 4.28, "binding_within_the_cluster_lifted_off_and_frozen_eV": 8.98, "binding_of_that_frozen_cluster_to_the_slab_eV": 6.25, "distance_to_its_periodic_image_ang": 6.2, "atoms_from_its_middle_ang": ["Cu -2.00 1.19 0.54", "Cu 0.78 -1.30 0.42", "Cu -1.44 -0.94 -0.15", "Cu 2.42 0.12 -0.84", "Cu 0.25 0.93 0.03"], "nearest_slab_atoms_ang": ["O 1.81 -2.61 -0.37", "O -3.15 2.35 -0.33", "O 1.84 1.90 -0.56", "O 3.39 -1.09 -1.95", "O -1.81 -1.10 -2.16", "O -2.70 -2.62 -0.27", "O 3.74 1.40 -2.49", "O 1.05 1.13 -2.93", "O -1.43 1.46 -2.22", "W 2.18 2.59 -2.28", "O 0.74 -1.45 -2.61", "W -2.98 -2.67 -2.00", "W -0.42 0.00 -2.88", "W 2.17 -2.68 -2.11", "W 4.88 -0.08 -2.75", "W -3.00 2.58 -2.08"]}, "heaped": {"shape": "three-dimensional", "raised_atoms": 1, "distances_between_neighbours_ang": [2.3, 2.32, 2.38, 2.38, 2.4, 2.42, 2.46, 2.5, 2.53], "each_atom's_nearest_in_the_slab_ang": ["O 2.02, O 2.10", "O 1.86", "O 1.94", "O 3.93", "O 1.86"], "heights_over_the_clean_slab's_highest_atom_but_H_ang": [0.15, 1.15, 0.1, 2.09, 0.49], "largest_move_of_a_slab_atom_but_H_ang": 0.57, "bader_charge_e": 1.66, "atoms'_Hirshfeld_moments_muB": [0.1, 0.2, 0.1, 0.2, 0.1], "moment_of_the_cell_muB": 1.4, "work_function_eV": 4.31, "binding_within_the_cluster_lifted_off_and_frozen_eV": 9.13, "binding_of_that_frozen_cluster_to_the_slab_eV": 6.37, "distance_to_its_periodic_image_ang": 7.8, "atoms_from_its_middle_ang": ["Cu 0.95 -0.86 -0.65", "Cu -1.26 -1.48 0.35", "Cu -1.02 0.73 -0.69", "Cu 0.13 0.10 1.30", "Cu 1.19 1.53 -0.31"], "nearest_slab_atoms_ang": ["O 2.33 2.86 -0.91", "O -2.55 -2.14 -0.81", "O -2.13 2.27 -1.07", "O 1.22 -1.03 -2.64", "O 2.52 -2.24 -0.81", "O -1.31 -0.51 -2.55", "O -0.90 1.92 -3.35", "O 1.67 1.52 -3.19", "W 0.20 0.40 -3.34", "W 2.84 -2.25 -2.52", "W 2.74 3.05 -2.62", "W -2.45 -2.13 -2.57", "W -2.37 2.97 -2.67"]}}, "lone_adatom": {"binding_against_the_free_atom_eV": {"r²SCAN+rVV10": 3.5, "PBEsol": 3.54, "rev-vdW-DF2": 3.14}, "in_r²SCAN+rVV10": {"each_atom's_nearest_in_the_slab_ang": ["O 1.84, O 1.88"], "heights_over_the_clean_slab's_highest_atom_but_H_ang": [0.0], "largest_move_of_a_slab_atom_but_H_ang": 0.69, "bader_charge_e": 0.8, "atoms'_Hirshfeld_moments_muB": [0.0], "moment_of_the_cell_muB": -0.2, "work_function_eV": 5.9}}, "free_atom's_unpaired_electrons": {"r²SCAN+rVV10": 1.0, "PBEsol": 1.0, "rev-vdW-DF2": 1.0, "HSE06+D3(BJ)": 1.0}, "bulk_metal_cohesive_energy_eV": {"r²SCAN+rVV10": 4.14, "PBEsol": 4.08, "rev-vdW-DF2": 3.6}, "clean_slab_in_r²SCAN+rVV10": {"band_edges_from_the_vacuum_on_a_2x2_mesh_through_Gamma_eV": [-8.25, -6.91]}, "other_runs": "Those of the lone adatom, the clean slab and the other references are in this pair's record of two atoms, and each smaller cluster's in its own.", "notes_on_the_results": {"doubts": ["The program questioned the state or energy of the lone adatom in HSE06+D3(BJ) (dispersion_reference_change, excitonic_instability), the flat cluster of 4 in HSE06+D3(BJ) (dispersion_reference_change, excitonic_instability), the heaped cluster of 4 in HSE06+D3(BJ) (dispersion_reference_change, excitonic_instability) and the clean slab in HSE06+D3(BJ) (dispersion_reference_change)."]}, "run_times": ["relaxations with a learned potential, and not DFT, 5 runs (133 atoms): 1 to 34 s each on one shared H100.", "search for a cluster's structures on the learned potential PET-MAD-S v1.6.0 (133 atoms): 1,208 s on 8 vCPUs (Intel Xeon).", "search for a cluster's structures on the learned potential PET-OMat-S v1.0.0 (133 atoms): 1,013 s on 8 vCPUs (Intel Xeon).", "r²SCAN+rVV10 points of a first look at a cluster, in the DFT code, 13 runs (133 atoms): 172 to 782 s each on 8 vCPUs (AMD EPYC, AMD EPYC 9755, Intel Xeon).", "r²SCAN+rVV10 points of a first look at a cluster (first steps chosen on PET-OMat-S v1.0.0, corrected to them), in the DFT code, 12 runs (133 atoms): 245 to 825 s each on 8 vCPUs (AMD EPYC, AMD EPYC 9755, Intel Xeon).", "r²SCAN+rVV10 points of a first look at a cluster (first steps chosen on PET-MAD-S v1.6.0, corrected to them), in the DFT code, 7 runs (133 atoms): 259 to 780 s each on 8 vCPUs (AMD EPYC, AMD EPYC 9755, Intel Xeon).", "r²SCAN+rVV10 points that relax a cluster (first steps chosen on PET-OMat-S v1.0.0, corrected to them), in the DFT code, 8 runs (133 atoms): 372 to 2,124 s each on 8 vCPUs (AMD EPYC, AMD EPYC 9755, Intel Xeon).", "r²SCAN+rVV10 points that relax a cluster (first steps chosen on PET-MAD-S v1.6.0, corrected to them), in the DFT code, 4 runs (133 atoms): 483 to 750 s each on 8 vCPUs (AMD EPYC, AMD EPYC 9755).", "r²SCAN+rVV10 points that relax a cluster, with the search for lower states (first steps chosen on PET-MAD-S v1.6.0, corrected to them), in the DFT code, 3 runs (133 atoms): 1,950 to 6,165 s each on 16 vCPUs (Intel Xeon).", "r²SCAN+rVV10 points that relax a cluster, with the search for lower states, in the DFT code (133 atoms): 1,623 s on 16 vCPUs (AMD EPYC).", "search for a cluster's structures at the lone adatom's depth, on the learned potential PET-MAD-S v1.6.0 (133 atoms): 347 s on 16 vCPUs (Intel Xeon).", "search for a cluster's structures at the lone adatom's depth, on the learned potential PET-OMat-S v1.0.0 (133 atoms): 324 s on 16 vCPUs (AMD EPYC).", "PBEsol points that relax a cluster, with the search for lower states (first steps chosen on PET-MAD-S v1.6.0, corrected to them), in the DFT code, 2 runs (133 atoms): 831 to 976 s each on 16 vCPUs (AMD EPYC, Intel Xeon).", "rev-vdW-DF2 points that relax a cluster, with the search for lower states (first steps chosen on PET-MAD-S v1.6.0, corrected to them), in the DFT code, 2 runs (133 atoms): 1,494 to 1,987 s each on 16 vCPUs (Intel Xeon).", "r²SCAN+rVV10 single points of a cluster lifted off its slab, with the search for lower states, in the DFT code, 2 runs (5 atoms): 203 to 333 s each on 8 vCPUs (Intel Xeon)."]}